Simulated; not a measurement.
{"formula": "Pt3GaO8", "space_group": "R-3m", "property": "magnetocrystalline anisotropy and orbital moments", "method": {"name": "r²SCAN with spin–orbit coupling, by second variation with a local stand-in for r²SCAN's exchange–correlation kernel in the spins' response", "program": "dft", "known_error": "On 20 ferromagnetic metals in our tests, given their measured structures and orders, it had the measured easy direction for 15 and the anisotropy constant within a factor of two for 10, but another order can reverse its sign."}, "notes": ["These values belong to the calculated collinear order, which may well not be the real one, and another order would have others.", "The finest k-mesh has 2,352 points, with 85 empty bands and a smearing of 0.1 eV.", "An element's sites are numbered as they come in the structure.", "The remaining notes are on the crystal's structure and ground state.", "Without a U, r²SCAN+rVV10 can turn an insulating oxide or halide with moments into a metal.", "r²SCAN+rVV10 can give a metal moments that are too large, or that the real one lacks, and can choose the wrong order."], "structure": {"cell": {"a": 6.154, "c": 12.693}, "sites": [["Pt", "9d", 0.5, 0, 0.5], ["Ga", "3b", 0, 0, 0.5], ["O", "6c", 0, 0, 0.2421], ["O", "18h", 0.166, 0.834, 0.0934]], "relaxed_in": "r²SCAN+rVV10", "starting_structure": "a calculated one from the Alexandria database"}, "values": {"anisotropy_constant_MJ_per_m3": null}, "ground_state": {"method": "r²SCAN+rVV10", "program": "dft", "energy_above_hull_meV_per_atom": 134, "magnetic_order": "ferromagnetic", "kind_of_order_is_decided_in_this_method": false}, "notes_on_the_results": {"notes": ["None of the figures below is given as a value, since it is an oxide or a halide that comes out as a metal, which is often false and then spoils the anisotropy.", "Spin–orbit coupling is added to the collinear state by second variation. In r²SCAN the spin moments within atomic spheres are Pt 0.11, O2 0.08 μB. The net spin moment gives μ₀M = 0.08 T.", "The spins come out lying in the plane at right angles to c. Along c they cost 0.86 meV per magnetic atom more, so K = −2.98 MJ/m³, to within about 0.37 from the k-points and their smearing.", "Orbital moments within atomic spheres, in second variation, with the spins along c and then along a, and positive where parallel to the atom's spin: Pt 0.001 and 0.080; O1 0.001 and 0.006; O2 0.003 and 0.009 μB.", "The remaining notes are on the crystal's structure and ground state.", "The crystal's relaxation began in space group C2/m with 12 atoms in the primitive cell, and ended within 0.03 Å of the higher symmetry of space group R-3m.", "The ground state's Fermi level lies about 0.2 eV below a gap of about 2.0 eV, with 1 hole between them for every 12 atoms."]}, "run_times": {"this_property": ["r²SCAN single point with force-theorem magnetic anisotropy, 2 runs (12 atoms, 294 k-points, spin-polarised): 46 s and 2.3 min (2,352-point k-mesh for the non-self-consistent bands) on 16 vCPUs (AMD EPYC).", "pymatgen, Ewald sums of magnetic dipoles: 1 s on 4 vCPUs (AMD EPYC).", "Together these used 49 vCPU-minutes."]}}